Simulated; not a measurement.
{"material": "amorphous Hf₀.₇Ta₀.₃O₂.₁₅ on monolayer MoSe₂", "family": "amorphous insulators on monolayer channels", "design": {"channel": "MoSe2", "host": "Hf", "guest": "Ta", "share": 0.3, "nitrogen": 0}, "what": "one periodic stack of amorphous Hf₀.₇Ta₀.₃O₂.₁₅ and monolayer MoSe₂, with two interfaces", "formula": "Hf28Mo12Ta12H8O90Se24", "method": "A stack is periodic, with one perfect trigonal prismatic sheet of 12 formula units between the two faces of a film of the insulator. The film was melted and quenched alone by the learned potential PET-MAD, with every mass set to 25 u, and four hydrogens on each face, which extra anions balance (two H₂O in an oxide). Restraints kept it within 21 Å, the anions apart, and each hydrogen on an anion near its face. That potential, with D3's dispersion, laid the sheet on the film and set the stack's height. Then r²SCAN+rVV10 relaxed its atoms for up to about eight steps at Γ, and r²SCAN at one other k-point lined up the sheet and the film's middle by the potentials at their atoms. The insulator's edges are medians over 6 cells of the glass alone, which PET-MAD quenched and r²SCAN relaxed. They are from PBE0 with 1/ε∞ of exact exchange, in one snapshot of PET-MAD's zero-point and 300 K vibrations. The sheet is cut from the 2H crystal, as r²SCAN+rVV10 relaxes that. Its edges are the free sheet's in HSE06, each moved as spin–orbit coupling moves r²SCAN's. The code is our DFT code, but for the crystal, the spin–orbit shifts and the glass's ε∞, which are VASP's.", "check_against_measurements": {"summary": "This method failed its check, against 20 barriers for holes by photoemission on MoS₂ and WS₂ of one or more layers. A change of insulator was 1.31 eV off (root mean square), where 0.5 was allowed and predicting no change gives 1.28. The values were 1.0 eV off, and the worst, one each of TiO₂ and ZnO, 2.5 eV. Three changes of channel on silica were 0.95 eV off, against 0.57. Six conduction edges by internal photoemission were from 0.4 eV too low to 1.4 eV too high. These figures are from before hydrogen was tethered to the anions in the melt. The channel's gap, which the barrier for electrons subtracts, is unchecked, as are the density, the permittivity and the bonds.", "properties": {}}, "caveats": ["The barriers rest on the dipoles of the film's faces, which the potential and the assumed amount of hydrogen set, and the standard errors leave that out. The potential feels no long-range field, and nothing keeps a film unpolarised. So a stack's barriers are for the film's middle, between faces whose own can differ by 2 eV. An insulator that is grown on a sheet may meet it quite differently, and its screening of the sheet's gap isn't included.", "A stack has a gap if r²SCAN gives it over 0.3 eV at its one k-point. The others are averaged in, and the mean is unsound if they are the majority.", "By our own rule, a cell is partly crystallised if its cations' strongest Bragg peak is over half a perfect crystal's. Glassy ones have 0.15 to 0.4 of it, and some lie between.", "The hybrid's gaps of these glasses can miss those of real films by about 2 eV either way. Silica's is 9.9 eV against a measured 8.9 (Afanas'ev and Stesmans, 2000).", "The quick quench leaves defects in some films, such as molecules of water, or silicon with under four anions."], "this_stack": {"electron_barrier_ev": 0.95, "hole_barrier_ev": 3.027, "r2scan_gap_at_one_k_point_ev": 2.0}, "mean_of_all_stacks": {"electron_barrier_ev": 1.272, "hole_barrier_ev": 2.693, "percent_with_a_gap": 100.0}, "partly_crystallised": false, "strongest_bragg_peak_of_the_cations": 0.207, "closest_pair_across_without_hydrogen": {"atoms": "Se–O", "angstrom": 3.15}, "hydrogens_on_no_anion": 0, "oxygens_with_two_or_more_hydrogens": 0, "quench_ps": 13.8, "structure_from_learned_potential": {"lattice_angstrom": [[11.46, 0.0, 0.0], [-5.73, 9.924, 0.0], [0.0, 0.0, 26.351]], "sites_fractional": [["Mo", 0.1557, 0.6626, 0.0655], ["Se", 0.8225, 0.3294, 0.003], ["Se", 0.8219, 0.3294, 0.128], ["Mo", 0.321, 0.9955, 0.0658], ["Se", 0.9889, 0.6619, 0.0023], ["Se", 0.9885, 0.663, 0.1279], ["Mo", 0.155, 0.1627, 0.0651], ["Se", 0.8217, 0.8291, 0.0016], ["Se", 0.8202, 0.8281, 0.1262], ["Mo", 0.3216, 0.4955, 0.0652], ["Se", 0.9891, 0.1634, 0.0019], ["Se", 0.9874, 0.1618, 0.1276], ["Mo", 0.4886, 0.8292, 0.0652], ["Se", 0.1555, 0.4962, 0.0025], ["Se", 0.1555, 0.4958, 0.1281], ["Mo", 0.488, 0.3286, 0.0655], ["Se", 0.1557, 0.9963, 0.0022], ["Se", 0.1534, 0.9954, 0.128], ["Mo", 0.654, 0.661, 0.0642], ["Se", 0.3218, 0.3291, 0.0023], ["Se", 0.3217, 0.3292, 0.128], ["Mo", 0.8216, 0.9962, 0.0646], ["Se", 0.4874, 0.6624, 0.002], ["Se", 0.4891, 0.6624, 0.1276], ["Mo", 0.6546, 0.1622, 0.0655], ["Se", 0.3218, 0.8295, 0.0028], ["Se", 0.3224, 0.8292, 0.1282], ["Mo", 0.8217, 0.4959, 0.0653], ["Se", 0.4865, 0.1613, 0.0036], ["Se", 0.4882, 0.1623, 0.1285], ["Mo", 0.9884, 0.829, 0.0647], ["Se", 0.6549, 0.494, 0.0019], ["Se", 0.6549, 0.4961, 0.1277], ["Mo", 0.9895, 0.3296, 0.0653], ["Se", 0.6545, 0.9963, 0.0023], ["Se", 0.6558, 0.9957, 0.128], ["O", 0.7474, 0.1274, 0.4608], ["O", 0.1012, 0.3255, 0.6485], ["Ta", 0.797, 0.6357, 0.3061], ["Hf", 0.9777, 0.38, 0.6101], ["O", 0.623, 0.2023, 0.7791], ["Hf", 0.0816, 0.9953, 0.5022], ["Hf", 0.5845, 0.9612, 0.4751], ["O", 0.2176, 0.0918, 0.3354], ["O", 0.8569, 0.0856, 0.5773], ["Hf", 0.4015, 0.9948, 0.561], ["O", 0.4916, 0.8934, 0.6086], ["O", 0.8436, 0.4056, 0.8479], ["O", 0.1075, 0.2739, 0.4427], ["O", 0.9031, 0.8059, 0.3352], ["O", 0.1082, 0.841, 0.4723], ["Hf", 0.3157, 0.3874, 0.6495], ["O", 0.7785, 0.5722, 0.3828], ["Hf", 0.0168, 0.4131, 0.8101], ["O", 0.3501, 0.5485, 0.418], ["O", 0.7666, 0.5684, 0.6108], ["Ta", 0.0308, 0.9778, 0.797], ["Ta", 0.1181, 0.7606, 0.7784], ["O", 0.8894, 0.8751, 0.5314], ["O", 0.4438, 0.6475, 0.332], ["O", 0.1699, 0.1932, 0.246], ["O", 0.9618, 0.3458, 0.3732], ["O", 0.8481, 0.2284, 0.6636], ["O", 0.6074, 0.6037, 0.5101], ["Ta", 0.2641, 0.9537, 0.3112], ["O", 0.9837, 0.9565, 0.4312], ["O", 0.0855, 0.3538, 0.7481], ["Ta", 0.2411, 0.3408, 0.7807], ["Ta", 0.4959, 0.6509, 0.4696], ["O", 0.7982, 0.112, 0.7447], ["O", 0.4214, 0.0663, 0.3764], ["O", 0.6999, 0.3827, 0.6814], ["O", 0.5333, 0.8107, 0.4227], ["O", 0.0948, 0.1507, 0.7629], ["Hf", 0.1138, 0.6642, 0.4816], ["O", 0.9855, 0.0875, 0.3381], ["Ta", 0.883, 0.9503, 0.6021], ["O", 0.976, 0.0247, 0.6713], ["O", 0.2649, 0.7852, 0.5481], ["O", 0.4375, 0.0023, 0.4826], ["O", 0.2689, 0.0514, 0.5367], ["O", 0.3525, 0.2781, 0.8089], ["O", 0.702, 0.4272, 0.5278], ["O", 0.5316, 0.7971, 0.5213], ["Hf", 0.1505, 0.3704, 0.5134], ["O", 0.4117, 0.3485, 0.3002], ["O", 0.2357, 0.1003, 0.4425], ["O", 0.0676, 0.9904, 0.5921], ["O", 0.4412, 0.607, 0.6306], ["Hf", 0.721, 0.183, 0.8419], ["Hf", 0.4032, 0.8765, 0.6824], ["O", 0.5374, 0.8166, 0.7181], ["Hf", 0.6473, 0.477, 0.4515], ["O", 0.1256, 0.8979, 0.2652], ["O", 0.1184, 0.6217, 0.8129], ["O", 0.2065, 0.4287, 0.831], ["O", 0.4107, 0.0958, 0.278], ["O", 0.6282, 0.1742, 0.9046], ["O", 0.7462, 0.3645, 0.442], ["Hf", 0.3624, 0.6807, 0.577], ["O", 0.2809, 0.9352, 0.6344], ["O", 0.7156, 0.6666, 0.7011], ["O", 0.9762, 0.5324, 0.645], ["O", 0.9985, 0.6091, 0.4208], ["O", 0.2697, 0.3694, 0.5743], ["O", 0.9116, 0.2336, 0.8425], ["O", 0.8253, 0.6608, 0.4682], ["Hf", 0.1131, 0.7084, 0.609], ["Ta", 0.7249, 0.2522, 0.72], ["Hf", 0.7683, 0.2747, 0.5063], ["O", 0.7333, 0.7651, 0.5998], ["O", 0.1559, 0.1897, 0.5215], ["O", 0.9547, 0.6566, 0.7466], ["O", 0.8804, 0.3802, 0.7503], ["Hf", 0.9538, 0.7646, 0.4076], ["Hf", 0.2902, 0.9652, 0.4299], ["O", 0.1118, 0.9371, 0.7391], ["Hf", 0.1462, 0.9969, 0.6631], ["O", 0.5801, 0.0818, 0.6784], ["O", 0.9919, 0.6586, 0.5457], ["O", 0.4987, 0.3644, 0.393], ["O", 0.1881, 0.5839, 0.3566], ["Ta", 0.3471, 0.2529, 0.551], ["O", 0.8459, 0.8972, 0.7862], ["O", 0.262, 0.1948, 0.6628], ["Hf", 0.6412, 0.3712, 0.6023], ["O", 0.072, 0.0704, 0.86], ["Hf", 0.8469, 0.6043, 0.6823], ["O", 0.0081, 0.7751, 0.6507], ["Hf", 0.7998, 0.6686, 0.5424], ["O", 0.3528, 0.8424, 0.3245], ["Hf", 0.1187, 0.1361, 0.3912], ["Hf", 0.4923, 0.2348, 0.3345], ["O", 0.2841, 0.8408, 0.742], ["Ta", 0.3603, 0.7264, 0.3709], ["O", 0.2385, 0.3532, 0.3592], ["Hf", 0.6174, 0.7343, 0.6631], ["Hf", 0.8489, 0.4356, 0.3709], ["O", 0.6362, 0.9797, 0.8282], ["O", 0.6833, 0.3079, 0.3343], ["O", 0.765, 0.2866, 0.59], ["Ta", 0.1363, 0.4227, 0.3955], ["O", 0.891, 0.9536, 0.2307], ["O", 0.273, 0.7043, 0.6465], ["O", 0.1214, 0.4946, 0.4624], ["O", 0.5799, 0.5997, 0.4158], ["O", 0.4455, 0.3394, 0.497], ["O", 0.2861, 0.7687, 0.4351], ["O", 0.0807, 0.8551, 0.8294], ["O", 0.4794, 0.1905, 0.5796], ["O", 0.3408, 0.5589, 0.514], ["O", 0.9574, 0.3271, 0.5321], ["O", 0.9008, 0.5517, 0.3065], ["O", 0.6167, 0.0765, 0.5444], ["O", 0.1504, 0.8595, 0.374], ["Hf", 0.0403, 0.022, 0.2794], ["O", 0.7326, 0.9395, 0.6529], ["Ta", 0.4484, 0.4901, 0.3568], ["Hf", 0.6912, 0.9284, 0.7692], ["O", 0.4717, 0.3857, 0.6094], ["O", 0.8035, 0.6722, 0.2344], ["Hf", 0.9818, 0.1903, 0.704], ["O", 0.6114, 0.5652, 0.3151], ["O", 0.1527, 0.5325, 0.5742], ["O", 0.3458, 0.4408, 0.7252], ["Hf", 0.6891, 0.0726, 0.6158], ["H", 0.82, 0.8611, 0.2289], ["H", 0.8847, 0.6967, 0.2157], ["H", 0.3206, 0.2922, 0.286], ["H", 0.1908, 0.2177, 0.211], ["H", 0.6581, 0.2542, 0.9246], ["H", 0.4163, 0.2506, 0.7995], ["H", 0.1166, 0.0581, 0.8887], ["H", 0.8154, 0.4681, 0.8375]]}, "structure_after_r2scan": {"lattice_angstrom": [[11.46, 0.0, 0.0], [-5.73, 9.924, 0.0], [0.0, 0.0, 26.351]], "sites_fractional": [["Mo", 0.1142, 0.6618, 0.0653], ["Se", 0.7807, 0.3295, 0.0037], ["Se", 0.7801, 0.3288, 0.1289], ["Mo", 0.2793, 0.995, 0.0659], ["Se", 0.9466, 0.6617, 0.0024], ["Se", 0.948, 0.6627, 0.1277], ["Mo", 0.1125, 0.1615, 0.0656], ["Se", 0.7795, 0.8288, 0.0021], ["Se", 0.7782, 0.8272, 0.1275], ["Mo", 0.2797, 0.4957, 0.0653], ["Se", 0.9464, 0.162, 0.0023], ["Se", 0.9463, 0.1616, 0.129], ["Mo", 0.4469, 0.8287, 0.0656], ["Se", 0.1132, 0.4949, 0.0022], ["Se", 0.1139, 0.4955, 0.1287], ["Mo", 0.4467, 0.3282, 0.0658], ["Se", 0.1135, 0.9957, 0.0023], ["Se", 0.1124, 0.9949, 0.1288], ["Mo", 0.6123, 0.6607, 0.0649], ["Se", 0.2799, 0.3283, 0.0026], ["Se", 0.2798, 0.3291, 0.1283], ["Mo", 0.7799, 0.9957, 0.0656], ["Se", 0.446, 0.6621, 0.0021], ["Se", 0.4468, 0.6617, 0.1285], ["Mo", 0.6126, 0.1613, 0.0661], ["Se", 0.2804, 0.829, 0.0025], ["Se", 0.2802, 0.8284, 0.1288], ["Mo", 0.7794, 0.4956, 0.0658], ["Se", 0.4456, 0.1613, 0.0031], ["Se", 0.4459, 0.1614, 0.1293], ["Mo", 0.9466, 0.8291, 0.0651], ["Se", 0.6128, 0.4939, 0.0023], ["Se", 0.6128, 0.4954, 0.1289], ["Mo", 0.9475, 0.3286, 0.0658], ["Se", 0.6132, 0.9954, 0.0027], ["Se", 0.6134, 0.9949, 0.1291], ["O", 0.7634, 0.1309, 0.4606], ["O", 0.1133, 0.3252, 0.6489], ["Ta", 0.808, 0.637, 0.3056], ["Hf", 0.9913, 0.3809, 0.6098], ["O", 0.6354, 0.2024, 0.7787], ["Hf", 0.0952, 0.9945, 0.5026], ["Hf", 0.6008, 0.9636, 0.4741], ["O", 0.2272, 0.0896, 0.3358], ["O", 0.8705, 0.0878, 0.5767], ["Hf", 0.4148, 0.9953, 0.5599], ["O", 0.5042, 0.8952, 0.6078], ["O", 0.8523, 0.404, 0.8485], ["O", 0.1217, 0.2751, 0.4428], ["O", 0.9165, 0.8068, 0.3353], ["O", 0.1212, 0.8405, 0.4724], ["Hf", 0.3273, 0.3877, 0.649], ["O", 0.7898, 0.5718, 0.3826], ["Hf", 0.0243, 0.412, 0.8108], ["O", 0.3617, 0.5482, 0.4177], ["O", 0.7793, 0.568, 0.6105], ["Ta", 0.0452, 0.981, 0.7973], ["Ta", 0.1302, 0.7617, 0.7785], ["O", 0.901, 0.8746, 0.5316], ["O", 0.4542, 0.6464, 0.3316], ["O", 0.1784, 0.1915, 0.2491], ["O", 0.9721, 0.3452, 0.3733], ["O", 0.8608, 0.2292, 0.6631], ["O", 0.6202, 0.6063, 0.5099], ["Ta", 0.2735, 0.9528, 0.3102], ["O", 0.9956, 0.9561, 0.4324], ["O", 0.092, 0.3503, 0.7488], ["Ta", 0.2503, 0.3428, 0.7808], ["Ta", 0.5072, 0.6514, 0.4692], ["O", 0.8082, 0.1093, 0.7428], ["O", 0.4333, 0.0684, 0.3762], ["O", 0.7123, 0.3823, 0.6808], ["O", 0.5428, 0.8104, 0.4223], ["O", 0.1115, 0.1526, 0.7607], ["Hf", 0.1262, 0.6639, 0.4809], ["O", 0.9945, 0.0853, 0.3404], ["Ta", 0.8951, 0.951, 0.6015], ["O", 0.9868, 0.0227, 0.6706], ["O", 0.2775, 0.7852, 0.5477], ["O", 0.4499, 0.9985, 0.4817], ["O", 0.2827, 0.0517, 0.5361], ["O", 0.3627, 0.2836, 0.8107], ["O", 0.7131, 0.4275, 0.5276], ["O", 0.5455, 0.7996, 0.5207], ["Hf", 0.1639, 0.3707, 0.5129], ["O", 0.4203, 0.3473, 0.3003], ["O", 0.2466, 0.0978, 0.4429], ["O", 0.0803, 0.9894, 0.5918], ["O", 0.4548, 0.6081, 0.6299], ["Hf", 0.7262, 0.1827, 0.8432], ["Hf", 0.4161, 0.8774, 0.6822], ["O", 0.5514, 0.8189, 0.7173], ["Hf", 0.6598, 0.4783, 0.4507], ["O", 0.1338, 0.8956, 0.2652], ["O", 0.1258, 0.622, 0.8139], ["O", 0.2137, 0.4294, 0.8311], ["O", 0.4203, 0.0954, 0.2774], ["O", 0.6191, 0.1738, 0.9008], ["O", 0.7579, 0.3655, 0.4416], ["Hf", 0.3765, 0.6833, 0.5766], ["O", 0.2932, 0.936, 0.6341], ["O", 0.7265, 0.6648, 0.701], ["O", 0.9885, 0.5324, 0.6446], ["O", 0.0096, 0.6088, 0.4208], ["O", 0.2809, 0.3692, 0.5744], ["O", 0.917, 0.2311, 0.8411], ["O", 0.8372, 0.6615, 0.4681], ["Hf", 0.1256, 0.7086, 0.6087], ["Ta", 0.7373, 0.2516, 0.7198], ["Hf", 0.7818, 0.2765, 0.506], ["O", 0.7472, 0.7649, 0.6003], ["O", 0.1686, 0.1893, 0.5215], ["O", 0.9691, 0.6579, 0.7455], ["O", 0.8921, 0.3816, 0.7498], ["Hf", 0.9657, 0.7653, 0.4078], ["Hf", 0.3024, 0.9643, 0.429], ["O", 0.1246, 0.9387, 0.7389], ["Hf", 0.1584, 0.996, 0.6626], ["O", 0.5919, 0.0833, 0.6773], ["O", 0.0043, 0.6587, 0.5458], ["O", 0.5099, 0.3634, 0.3927], ["O", 0.2, 0.5834, 0.3559], ["Ta", 0.3599, 0.2531, 0.5509], ["O", 0.8601, 0.9015, 0.7871], ["O", 0.2726, 0.1941, 0.6612], ["Hf", 0.6538, 0.3711, 0.6021], ["O", 0.0873, 0.0775, 0.8589], ["Hf", 0.8588, 0.6033, 0.682], ["O", 0.0197, 0.7747, 0.6504], ["Hf", 0.8111, 0.6683, 0.5424], ["O", 0.3621, 0.8414, 0.3235], ["Hf", 0.1308, 0.1363, 0.3917], ["Hf", 0.5033, 0.2346, 0.3335], ["O", 0.2957, 0.84, 0.7413], ["Ta", 0.3724, 0.7265, 0.3699], ["O", 0.249, 0.3533, 0.359], ["Hf", 0.63, 0.7344, 0.6631], ["Hf", 0.8591, 0.4348, 0.3699], ["O", 0.6458, 0.9806, 0.8273], ["O", 0.6937, 0.3058, 0.334], ["O", 0.7783, 0.2881, 0.5895], ["Ta", 0.1471, 0.4231, 0.3952], ["O", 0.8948, 0.9515, 0.2349], ["O", 0.287, 0.7061, 0.6459], ["O", 0.1345, 0.4946, 0.4623], ["O", 0.5905, 0.5991, 0.4154], ["O", 0.4576, 0.3415, 0.497], ["O", 0.2959, 0.7671, 0.4339], ["O", 0.092, 0.8565, 0.8289], ["O", 0.4921, 0.1909, 0.5788], ["O", 0.3537, 0.5597, 0.5141], ["O", 0.9707, 0.3289, 0.5316], ["O", 0.9097, 0.5508, 0.3059], ["O", 0.6307, 0.0789, 0.5434], ["O", 0.1618, 0.8591, 0.3739], ["Hf", 0.0463, 0.0183, 0.2809], ["O", 0.7441, 0.9395, 0.6513], ["Ta", 0.4592, 0.4886, 0.3566], ["Hf", 0.7034, 0.9283, 0.7698], ["O", 0.4837, 0.3853, 0.6097], ["O", 0.8109, 0.6727, 0.2347], ["Hf", 0.9932, 0.1885, 0.7035], ["O", 0.622, 0.5628, 0.3155], ["O", 0.1662, 0.5328, 0.5746], ["O", 0.3544, 0.4407, 0.7248], ["Hf", 0.7022, 0.0738, 0.6152], ["H", 0.8276, 0.8624, 0.2248], ["H", 0.8811, 0.6823, 0.2118], ["H", 0.3293, 0.293, 0.2852], ["H", 0.1774, 0.2281, 0.2165], ["H", 0.6394, 0.2294, 0.9305], ["H", 0.4222, 0.2485, 0.8053], ["H", 0.1436, 0.0862, 0.8874], ["H", 0.8249, 0.4701, 0.844]]}, "definitions": "The barrier for holes is the channel's valence edge less the insulator's, and that for electrons is the insulator's conduction edge less the channel's. By our own rule, the glass's valence edge passes over one filled level for every 20 anions, which in oxides usually puts it 0.2 to 0.7 eV under the highest, and with nitrogen can put it further. Its conduction edge passes over up to as many empty levels that are spread over fewer than ten atoms.", "run_times": ["r²SCAN and HSE06 on the channel in our DFT code, 2 runs (3 to 12 atoms): 10 to 58 s each on 16 vCPUs (AMD EPYC).", "melt, quench and vibrations of the glass with PET-MAD, 6 runs (104 atoms): 1,465 to 3,469 s each on 4 vCPUs (AMD EPYC, Intel Xeon).", "r²SCAN relaxation of the glass in our DFT code, 6 runs (104 atoms): 164 to 480 s each on 16 vCPUs (AMD EPYC).", "levels of the glass in our DFT code, once with HSE06 and twice with dielectric-dependent PBE0, 6 runs (104 atoms): 425 to 805 s each on 16 vCPUs (AMD EPYC, Intel Xeon).", "melt and quench of the film with PET-MAD, 16 runs (138 atoms): 1,386 to 2,705 s each on 4 vCPUs (AMD EPYC, Intel Xeon).", "relaxation of the sheet on the film with PET-MAD and D3, 16 runs (174 atoms): 531 to 1,903 s each on 4 vCPUs (AMD EPYC).", "r²SCAN+rVV10 relaxation of the stack in our DFT code, 16 runs (174 atoms): 108 to 209 s each on 16 vCPUs (AMD EPYC, Intel Xeon)."]}